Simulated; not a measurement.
{"formula": "K3CdIn3Br8", "space_group": "R-3m", "property": "effective masses", "method": {"name": "r²SCAN+rVV10 without spin–orbit coupling or phonons, as the bare bands' conductivity masses, averaged over each edge's carriers at 300 K", "program": "The DFT code and BoltzTraP2 26.3.1", "known_error": "In our tests against HSE06 with spin–orbit coupling, r²SCAN's mean masses were 8% off for the electrons of 12 semiconductors and 13% off for the holes of nine, which were mostly too light."}, "notes": ["A carrier's mass is the harmonic mean over directions.", "The distance to the next band is the least at one k-point, among the states within 0.1 eV of the edge.", "Spin–orbit coupling on its heavy atoms can change the masses markedly.", "Coordinates of k are in the reciprocal axes of the conventional cell.", "The remaining notes are on the crystal's structure and ground state.", "The gap of a halide in r²SCAN+rVV10 is typically 25 to 35% too narrow, by our tests."], "values": {"electron_mass_mₑ": 1.0, "electron_masses_by_direction_mₑ": {"in the ab plane": 0.98, "along c": 1.1}, "electron_density_of_states_mass_mₑ": 0.98, "effective_density_of_conduction_states_at_300_K_per_cm3": 2.4e+19, "conduction_bottom_at": "Γ", "distance_to_the_next_conduction_band_eV": 0.32, "hole_mass_mₑ": 1.7, "hole_masses_by_direction_mₑ": {"in the ab plane": 3.8, "along c": 0.82}, "hole_density_of_states_mass_mₑ": 2.4, "effective_density_of_valence_states_at_300_K_per_cm3": 9.1e+19, "valence_top_at": "zone-boundary point k = (0, 0, 1.5)", "distance_to_the_next_valence_band_eV": 0.01}, "structure": {"cell": {"a": 9.141, "c": 22.819}, "sites": [["K", "9d", 0.5, 0, 0.5], ["Cd", "3b", 0, 0, 0.5], ["In", "9e", 0.5, 0, 0], ["Br", "6c", 0, 0, 0.2478], ["Br", "18h", 0.1448, 0.8552, 0.5713]], "relaxed_in": "r²SCAN+rVV10", "starting_structure": "a calculated one from the Alexandria database"}, "ground_state": {"method": "r²SCAN+rVV10", "program": "dft", "energy_above_hull_meV_per_atom": 59, "magnetic_order": "none"}, "run_times": {"this_property": ["r²SCAN+rVV10 single point with band energies, 5 runs (15 atoms, 16 k-points): from 9 s (bands at 17 k-points) to 63 s (bands at 320 k-points) on 16 vCPUs, summing to 2.2 min.", "r²SCAN+rVV10 single point with band energies (15 atoms, 16 k-points, bands at 12 k-points): 27 s on 4 vCPUs (Intel Xeon).", "BoltzTraP2, band interpolation and Boltzmann transport (15 atoms, 7 bands, 360 irreducible k-points): 6 s on 4 vCPUs (AMD EPYC).", "Together these used 38 vCPU-minutes."]}}